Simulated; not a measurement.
{"material": "amorphous SiO₂/largely crystalline HfO₂ with an oxide layer of Hg, at 3.6×10¹⁴ cations/cm²", "family": "thinner and thicker dipole layers between amorphous silica and largely crystalline hafnia", "design": {"dopant": "Hg", "codopant": null, "share": 50, "cations": 4}, "added_cations_1e14_per_cm2": {"Hg": 3.63}, "method": "Learned potentials made this structure. NEP89 quenched the two films, and PET-MAD relaxed them, and then, with every mass set to 25 u, melted the middle of the stack at 5000 K, held it at 3200 K for 4.5 ps, cooled it to 1400 K in 9 ps and then to 100 K, and relaxed it. r²SCAN at 500 eV (PAW, Γ point, dipole correction) then relaxed it for up to 12 steps, towards 0.12 eV/Å. Atoms tagged 0 stayed where the potentials put them, and those tagged 2 moved as one body. The undoped stacks' and crystalline oxides' values were calculated beforehand in the DFT code, with the same PAW files. A threshold shift is the vacuum step of a blank, which is the same stack with a layer of HfO₂, less this stack's. The blank's layer has as many cations as this one. What HSE06 adds to the blank is taken from a blank with eight. No cell was tested for whether bonds still join the silica to the hafnia.", "check_against_measurements": "At this dose the method failed its check. With La, Al and Y, mean shifts from the blank were 0.165 V off, where predicting no shift gives 0.166, though the three came out in the measured order. From the stack with no layer, which wasn't the check's zero, they were 0.05 V off. The measured values were interpolated or scaled from other doses, and the other elements and quantities are unchecked at this one. No measured shift was compared for Hg.", "limits": "There is no silicon channel, gate metal or fixed charge, and the layer was put at the interface by hand. The potentials have no explicit long-range electrostatics. PET-MAD's energies favour large dipoles more than r²SCAN's do, so it probably exaggerates differences between layers. The slab's free faces can set its gap. The melt's height is fixed by an assumed volume for each oxide, which the added thickness mostly repeats.", "note": "This is one small glass. Its step scatters from glass to glass by 0.6 to 1.2 V, depending on the layer, so only the mean of many is a prediction. A state's shares are as the DFT code divides it among the atoms, and another division would give other shares.", "zero_of_the_shifts": "The blank only adds HfO₂ to HfO₂, which should shift nothing, yet its vacuum step lies 0.21 ± 0.05 V from that of the stack with no layer, for an unknown cause. So the zero of these shifts is unsure by about that much, and those from the blank were mostly more negative than the measured ones.", "threshold_shift_of_all_cells_V": {"mean": -0.625, "standard_error": 0.087, "cells": 96, "mean_from_the_stack_with_no_layer": -0.365}, "r2SCAN": {"vacuum_step_hafnia_less_silica_eV": 0.985, "slab_gap_eV": 1.936, "highest_filled_state_shares": {"Si": 0.0, "O": 0.94, "Hf": 0.04, "Hg": 0.02}, "lowest_empty_state_shares": {"Si": 0.03, "O": 0.5, "Hf": 0.02, "Hg": 0.45}, "threshold_shift_V": -1.483, "largest_force_left_eV_per_angstrom": 0.841, "dopants": {"Hg": {"effective_coordination_number": 2.51, "oxygen_bond_angstrom": 2.112, "share_of_its_oxygens_on_Si": 0.67, "share_of_its_oxygens_on_Hf": 0.67}}, "Si_O_Si_bridges": 43, "oxygens_on_one_Si": 10, "O_O_bonds": 0}, "structure_from_the_learned_potentials": {"cell_angstrom": [10.5, 10.5, 29.0], "elements": "Si O O Si Si Si Si O O Si Si O Si O O O O O O Si O O Si O O O O Si O Si O Si O O O O O O Si O O O Si O Si O Si Si O Si O Si Si O O Si O O O O O O O Si O Si O O O O O O O O O O Hf O O O O O O Hf Hf O Hf Hf Hf Hf O Hf O O Hf Hf Hf O O O O O O Hf Hf O O O O O O O Hf O O Hf O O O O O Hf O Hf O O O O O O O Hf O Hf O Hf Hf O O O Hf O Hf Hf O O O Hg Hg O Hg Hg", "tags": "11100111110010101000110110011010100010101011100001110010100110110111010111121121121111111211121121112122112111212211122121112212122112112111221111111111", "positions_angstrom": [[2.663, 7.75, 12.085], [3.723, 4.186, 10.956], [1.805, 7.678, 13.428], [3.596, 3.694, 6.753], [5.059, 10.08, 8.573], [7.243, 3.816, 12.426], [3.139, 4.963, 15.23], [10.222, 8.344, 11.195], [7.915, 9.184, 10.628], [8.917, 6.168, 12.793], [6.963, 6.134, 8.34], [6.933, 4.547, 8.631], [9.373, 9.703, 11.018], [4.485, 0.013, 5.362], [10.252, 2.554, 12.793], [4.47, 0.942, 7.877], [2.799, 9.418, 11.744], [0.477, 1.61, 8.02], [4.698, 9.013, 7.425], [1.615, 8.083, 7.212], [5.754, 4.48, 12.487], [10.235, 6.151, 9.46], [4.222, 6.594, 6.706], [8.216, 4.783, 13.308], [7.833, 3.749, 10.888], [10.227, 4.294, 7.362], [6.672, 10.283, 8.739], [5.555, 9.62, 13.063], [9.261, 0.184, 12.273], [5.058, 1.201, 6.359], [3.331, 4.626, 13.609], [3.952, 9.093, 5.961], [10.044, 0.088, 9.847], [4.401, 7.62, 5.425], [2.312, 8.982, 6.002], [0.42, 6.954, 7.139], [9.087, 7.064, 14.086], [8.428, 6.353, 7.638], [4.093, 3.051, 9.832], [5.656, 6.439, 7.448], [10.295, 5.851, 11.987], [4.059, 3.789, 8.3], [3.745, 0.116, 11.094], [3.341, 1.605, 10.428], [7.12, 3.237, 9.524], [4.502, 2.638, 5.909], [7.608, 0.792, 7.84], [0.862, 3.185, 7.837], [8.03, 2.126, 8.712], [7.029, 7.892, 10.983], [8.988, 1.119, 14.698], [0.282, 6.867, 10.803], [9.959, 5.845, 7.878], [2.048, 3.235, 6.737], [7.87, 6.774, 11.745], [10.395, 0.1, 8.274], [6.653, 7.128, 9.603], [1.39, 3.783, 9.264], [3.802, 5.15, 6.104], [4.365, 9.705, 9.919], [4.857, 0.388, 12.244], [8.996, 0.065, 7.411], [1.62, 4.509, 15.679], [4.195, 5.025, 12.3], [0.916, 9.347, 8.013], [9.005, 1.535, 13.156], [5.674, 2.621, 9.936], [5.869, 8.46, 11.959], [6.688, 1.162, 6.524], [1.871, 7.084, 10.799], [2.917, 7.122, 7.62], [3.937, 6.649, 12.128], [3.856, 10.498, 19.618], [3.55, 7.717, 20.084], [9.141, 9.729, 18.908], [6.895, 0.202, 23.638], [8.21, 6.173, 15.705], [8.641, 4.343, 16.207], [8.825, 5.979, 21.997], [7.938, 7.033, 17.531], [6.272, 9.702, 16.842], [10.089, 3.938, 21.256], [3.418, 6.513, 15.611], [8.131, 3.057, 17.77], [9.984, 7.776, 17.92], [4.066, 1.209, 16.908], [10.263, 0.628, 17.616], [6.421, 6.337, 18.692], [0.33, 2.362, 20.286], [5.423, 5.779, 22.507], [9.352, 7.402, 19.875], [5.692, 2.261, 20.691], [6.477, 4.37, 18.12], [3.735, 9.37, 22.465], [7.118, 10.203, 18.715], [0.011, 5.801, 20.579], [7.762, 7.557, 21.291], [6.546, 1.787, 18.797], [4.235, 2.682, 19.308], [0.917, 6.239, 18.55], [6.807, 4.78, 23.481], [1.419, 0.472, 16.508], [0.527, 7.48, 21.761], [5.655, 9.821, 22.447], [2.841, 0.016, 17.885], [6.832, 8.343, 19.595], [7.569, 2.645, 21.548], [6.396, 6.029, 20.695], [1.322, 3.676, 19.018], [1.111, 8.698, 18.814], [2.147, 2.442, 21.382], [4.976, 7.212, 17.778], [2.899, 0.514, 21.21], [6.221, 7.849, 22.618], [9.999, 9.207, 16.44], [4.873, 7.945, 15.895], [3.605, 5.264, 18.693], [6.54, 0.234, 20.83], [4.781, 4.066, 21.484], [4.147, 3.994, 16.011], [3.668, 6.51, 23.009], [3.026, 4.087, 20.196], [9.237, 4.648, 18.73], [7.164, 0.648, 15.569], [8.704, 9.236, 21.909], [10.048, 0.77, 21.353], [10.273, 2.599, 16.903], [9.06, 2.366, 23.587], [3.185, 8.742, 17.027], [1.996, 5.605, 20.975], [4.615, 1.256, 22.034], [0.211, 4.602, 17.342], [10.186, 6.438, 16.405], [8.337, 0.894, 22.468], [6.819, 10.137, 13.854], [10.378, 9.252, 20.667], [8.461, 4.021, 22.682], [9.288, 1.973, 19.086], [1.249, 0.79, 19.159], [8.254, 0.801, 17.208], [2.618, 7.637, 21.765], [1.614, 9.569, 21.514], [4.988, 2.921, 17.395], [2.883, 7.127, 18.39], [7.53, 2.293, 12.927], [6.553, 2.424, 16.156], [6.343, 6.818, 15.279], [0.522, 3.156, 11.005], [0.676, 8.531, 14.886], [4.458, 9.146, 14.191], [1.191, 2.359, 14.963], [2.941, 0.475, 14.396]]}, "structure_after_r2SCAN": {"cell_angstrom": [10.5, 10.5, 29.0], "elements": "Si O O Si Si Si Si O O Si Si O Si O O O O O O Si O O Si O O O O Si O Si O Si O O O O O O Si O O O Si O Si O Si Si O Si O Si Si O O Si O O O O O O O Si O Si O O O O O O O O O O Hf O O O O O O Hf Hf O Hf Hf Hf Hf O Hf O O Hf Hf Hf O O O O O O Hf Hf O O O O O O O Hf O O Hf O O O O O Hf O Hf O O O O O O O Hf O Hf O Hf Hf O O O Hf O Hf Hf O O O Hg Hg O Hg Hg", "tags": "11100111110010101000110110011010100010101011100001110010100110110111010111121121121111111211121121112122112111212211122121112212122112112111221111111111", "positions_angstrom": [[2.871, 7.636, 12.001], [3.819, 4.136, 10.981], [2.092, 7.42, 13.368], [3.596, 3.694, 6.753], [5.059, 10.08, 8.573], [7.427, 3.77, 12.371], [3.637, 4.754, 15.309], [10.439, 8.303, 11.21], [8.146, 8.968, 10.384], [9.156, 6.071, 12.798], [6.963, 6.134, 8.34], [6.933, 4.547, 8.631], [9.503, 9.586, 10.947], [4.485, 0.013, 5.362], [10.402, 2.296, 12.749], [4.47, 0.942, 7.877], [2.928, 9.331, 11.793], [0.477, 1.61, 8.02], [4.698, 9.013, 7.425], [1.615, 8.083, 7.212], [5.966, 4.466, 12.4], [10.283, 6.168, 9.442], [4.222, 6.594, 6.706], [8.47, 4.66, 13.247], [7.979, 3.724, 10.826], [10.227, 4.294, 7.362], [6.672, 10.283, 8.739], [5.775, 9.629, 13.088], [9.202, 0.021, 12.202], [5.058, 1.201, 6.359], [3.643, 4.63, 13.647], [3.952, 9.093, 5.961], [10.139, 0.09, 9.862], [4.401, 7.62, 5.425], [2.312, 8.982, 6.002], [0.42, 6.954, 7.139], [9.524, 6.836, 14.133], [8.428, 6.353, 7.638], [4.154, 3.02, 9.839], [5.656, 6.439, 7.448], [10.49, 5.758, 11.914], [4.059, 3.789, 8.3], [3.848, 0.066, 11.158], [3.432, 1.558, 10.479], [7.163, 3.247, 9.512], [4.502, 2.638, 5.909], [7.608, 0.792, 7.84], [0.862, 3.185, 7.837], [8.03, 2.126, 8.712], [7.21, 7.809, 10.982], [9.191, 0.981, 14.635], [0.449, 6.815, 10.76], [9.959, 5.845, 7.878], [2.048, 3.235, 6.737], [8.075, 6.787, 11.857], [10.395, 0.1, 8.274], [6.683, 6.997, 9.693], [1.39, 3.783, 9.264], [3.802, 5.15, 6.104], [4.435, 9.68, 9.946], [4.93, 0.322, 12.336], [8.996, 0.065, 7.411], [2.16, 4.235, 15.805], [4.399, 4.987, 12.273], [0.916, 9.347, 8.013], [9.032, 1.355, 13.097], [5.735, 2.604, 9.929], [6.144, 8.524, 11.959], [6.688, 1.162, 6.524], [2.043, 7.012, 10.715], [2.917, 7.122, 7.62], [4.186, 6.603, 11.998], [4.572, 10.121, 19.718], [4.164, 7.323, 20.085], [9.752, 9.481, 18.992], [7.597, -0.088, 23.711], [8.803, 5.865, 15.782], [9.126, 3.987, 16.107], [9.527, 5.688, 22.071], [8.58, 6.801, 17.575], [6.78, 9.35, 16.889], [10.791, 3.648, 21.33], [3.947, 6.266, 15.849], [8.689, 2.785, 17.813], [10.629, 7.513, 17.982], [4.635, 0.977, 17.038], [10.875, 0.322, 17.679], [7.167, 6.038, 18.781], [0.961, 2.071, 20.358], [6.125, 5.488, 22.581], [10.043, 7.121, 19.94], [6.394, 1.985, 20.774], [7.045, 4.091, 18.2], [4.438, 9.08, 22.539], [7.756, 9.924, 18.846], [0.712, 5.531, 20.707], [8.464, 7.266, 21.365], [7.275, 1.488, 18.932], [4.887, 2.344, 19.443], [1.6, 6.019, 18.622], [7.509, 4.49, 23.555], [1.999, 0.397, 16.418], [1.229, 7.189, 21.835], [6.357, 9.531, 22.521], [3.488, -0.262, 18.094], [7.488, 8.048, 19.687], [8.271, 2.355, 21.621], [7.127, 5.717, 20.773], [1.94, 3.441, 19.131], [1.676, 8.592, 18.802], [2.849, 2.151, 21.456], [5.678, 6.813, 17.829], [3.601, 0.223, 21.284], [6.923, 7.559, 22.691], [10.581, 8.957, 16.502], [5.574, 7.715, 16.05], [4.243, 4.752, 18.584], [7.243, -0.056, 20.904], [5.483, 3.775, 21.558], [4.732, 3.727, 15.877], [4.371, 6.22, 23.083], [3.701, 3.74, 20.349], [9.788, 4.391, 18.697], [7.504, 0.438, 15.75], [9.406, 8.946, 21.982], [10.75, 0.48, 21.426], [10.855, 2.331, 16.967], [9.762, 2.075, 23.66], [3.867, 8.489, 17.173], [2.698, 5.314, 21.048], [5.318, 0.966, 22.107], [0.912, 4.344, 17.535], [10.776, 6.137, 16.489], [9.039, 0.604, 22.542], [6.973, 10.226, 13.92], [11.071, 8.971, 20.754], [9.164, 3.731, 22.756], [9.978, 1.693, 19.082], [1.936, 0.599, 19.162], [8.853, 0.492, 17.197], [3.321, 7.347, 21.839], [2.316, 9.278, 21.587], [5.402, 2.838, 17.481], [3.612, 6.686, 18.36], [7.666, 2.231, 12.842], [7.039, 2.217, 16.352], [6.951, 6.593, 15.301], [0.563, 3.078, 10.963], [1.015, 8.193, 14.858], [4.81, 8.922, 14.252], [0.665, 2.591, 14.807], [3.18, -0.539, 15.074]]}, "run_times": ["melt and quench of 2 cells with the learned potential PET-MAD, 64 runs (152 atoms): 1,968 to 5,319 s each on 4 vCPUs (AMD EPYC, Intel Xeon).", "r²SCAN relaxation, 122 runs (152 atoms): 125 to 1,780 s each on 16 vCPUs (AMD EPYC, Intel Xeon).", "HSE06 single point, 4 runs (152 atoms): 335 to 426 s each on 16 vCPUs (AMD EPYC)."]}